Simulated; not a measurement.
{"formula": "Rb2PbSnBi2", "space_group": "P3m1", "property": "Mössbauer parameters", "of": {"nucleus": "119Sn"}, "method": {"name": "r²SCAN+rVV10", "program": "dft", "known_error": "In our tests its isomer shifts missed 27 measured ones by 0.12 mm/s on average, and its splittings were typically a quarter off, and too large for tin(II)."}, "notes": ["The parameters are for atoms at rest. Velocities are for the γ ray of 23.87 keV. The splitting has the sign of eQVzz, for the excited level's tabulated quadrupole moment Q of −132 mb (Stone, IAEA, INDC(NDS)-0833, 2021).", "The isomer shift is against CaSnO₃ or SnO₂, from the density at the nucleus by a straight line that is fitted to the measured shifts of 27 sites. How well it ranks similar crystals hasn't been tested.", "Spin–orbit coupling is left out, which can move the gradients at and beside Pb, Sn and Bi. In our tests it moved some heavy elements' by next to nothing, and Bi's in Bi₂Se₃ by over half.", "The remaining notes are on the crystal's structure and ground state.", "Without spin–orbit coupling, the gap in r²SCAN+rVV10 of a compound of Pb, Bi or Po can be far wider than the real one, as it is in PbTe and Bi₂Te₃.", "With spin–orbit coupling a gap in r²SCAN+rVV10 is usually too narrow, so it needn't be nearer the real one than the gap without."], "values": {"sites": {"Sn": {"isomer_shift_mm_per_s": 2.52, "quadrupole_splitting_mm_per_s": 1.05, "Vzz_1e21_V_per_m2": -12.7, "asymmetry": 0, "Vzz_axis": "along c"}}}, "structure": {"cell": {"a": 4.592, "c": 13.386}, "sites": [["Rb", "1a", 0, 0, 0], ["Rb", "1b", "1/3", "2/3", 0.4993], ["Pb", "1c", "2/3", "1/3", 0.6976], ["Sn", "1c", "2/3", "1/3", 0.2012], ["Bi", "1a", 0, 0, 0.3085], ["Bi", "1b", "1/3", "2/3", 0.81]], "relaxed_in": "r²SCAN+rVV10", "starting_structure": "a calculated one from the Open Quantum Materials Database"}, "ground_state": {"method": "r²SCAN+rVV10", "program": "dft", "energy_above_hull_meV_per_atom": 16, "magnetic_order": "none"}, "notes_on_the_results": {"notes": ["By Löwdin's projections, Sn's valence shell holds 1.67 s and 2.59 p electrons, of which the p orbital along the axis of Vzz holds 1.06 electrons, and the two across it 0.77 each on average. These counts move charge from anions to cations, so they compare only between sites with like neighbours, and to about 0.03 electron. In our tests such counts followed large changes of a gradient, but not always those of about 10%. In a few test crystals an s electron was worth about +3.6 mm/s of shift, and a p electron −0.4."]}, "run_times": {"this_property": ["r²SCAN+rVV10 single point with electric field gradients (6 atoms, 192 k-points): 32 s on 4 vCPUs (Intel Xeon).", "r²SCAN+rVV10 single point (6 atoms, 192 k-points): 34 s on 4 vCPUs (Intel Xeon).", "Together these used 4.4 vCPU-minutes."]}}